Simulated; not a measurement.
{"formula": "SrAgGa2Si", "space_group": "Imm2", "property": "plasma frequency and Fermi velocity", "method": {"name": "r²SCAN", "program": "The DFT code and BoltzTraP2 26.3.1", "known_error": "In our tests on 28 metals, its plasma frequencies missed the measured ones by 13% in the median and were mostly too high, most of all in the magnets Fe and FeSn, at 1.7 and 2.6 times the measured."}, "notes": ["BoltzTraP2 interpolated the bands from 322 irreducible k-points. The sums over the Fermi surface are at 300 K, without spin–orbit coupling. The plasma frequency is Drude's, unscreened. All electrons are taken to have one mean free path λ, which isn't calculated. Correlations that make electrons heavier are left out."], "structure": {"cell": {"a": 4.286, "b": 4.421, "c": 10.811}, "sites": [["Sr", "2a", 0, 0, 0], ["Ag", "2b", 0, 0.5, 0.256], ["Ga", "2a", 0, 0, 0.613], ["Ga", "2b", 0, 0.5, 0.748], ["Si", "2a", 0, 0, 0.3847]], "relaxed_in": "r²SCAN", "starting_structure": "a calculated one from the Alexandria database"}, "values": {"plasma_frequency_eV": 4.52, "rms_fermi_velocity_1e5_m_per_s": 8.62, "resistivity_times_mean_free_path_1e-16_ohm_m2": 21.5, "lowest_plasma_frequency_eV": 3.48, "highest_plasma_frequency_eV": 5.24, "resistivity_times_mean_free_path_along_best_axis_1e-16_ohm_m2": 16.0, "resistivity_times_mean_free_path_along_worst_axis_1e-16_ohm_m2": 31.9}, "ground_state": {"method": "r²SCAN", "program": "dft", "energy_above_hull_meV_per_atom": 22, "magnetic_order": "none"}, "notes_on_the_results": {"notes": ["The plasma frequency is 5.24 eV along a, 4.67 along b and 3.48 along c, with a root mean square of 4.52. On their own k-mesh, these sums have 0.22 states per eV and atom at the Fermi level.", "The resistivity times λ is 16.0 × 10⁻¹⁶ Ω m² along a, 21.9 along b and 31.9 along c, with a harmonic mean of 21.5."]}, "run_times": {"this_property": ["r²SCAN single point with band energies, 3 runs (5 atoms, 480 k-points): from 17 s (bands at 152 k-points) to 25 s (bands at 320 k-points) on 4 vCPUs (AMD EPYC), summing to 60 s.", "BoltzTraP2, band interpolation and Boltzmann transport, 2 runs (5 atoms, 3 bands): 5 s (322 irreducible k-points) and 6 s (152 irreducible k-points) on 4 vCPUs (AMD EPYC).", "Together these used 4.7 vCPU-minutes."]}}